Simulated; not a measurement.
{"formula": "NaBeScTe3", "space_group": "Cmcm", "property": "band gap", "method": {"name": "HSE06, without phonons or spin–orbit coupling, but for the values that name the coupling", "program": "dft", "known_error": "In our tests on 150 semiconductors to which it gave 1 to 4 eV, HSE06 missed the measured gap by 0.3 eV on average, and was up to about 1 eV too narrow in ionic ones."}, "notes": ["The change that spin–orbit coupling makes to the gap is from HSE06 made self-consistent with it.", "In our tests on 16 gaps under 4 eV, HSE06 with the coupling was 0.2 eV narrower than measured on average, and it can be 1 eV narrower in an ionic crystal.", "Coordinates of k are in the reciprocal axes of the conventional cell."], "values": {"band_gap_eV": 1.53, "gap_type": "indirect", "valence_top_at": "Γ", "conduction_bottom_at": "zone-boundary point k = (0, 1, 0)", "least_direct_gap_eV": 1.66, "least_direct_gap_at": "zone-boundary point k = (0, 1, 0)", "band_gap_with_spin_orbit_eV": 1.25, "least_direct_gap_with_spin_orbit_eV": 1.33}, "structure": {"cell": {"a": 4.071, "b": 14.332, "c": 11.04}, "sites": [["Na", "4c", 0, 0.2438, 0.25], ["Be", "4c", 0, 0.5316, 0.25], ["Sc", "4a", 0, 0, 0], ["Te", "4c", 0, 0.9252, 0.25], ["Te", "8f", 0, 0.367, 0.5706]], "relaxed_in": "r²SCAN+rVV10", "starting_structure": "a calculated one from the Open Quantum Materials Database"}, "ground_state": {"method": "r²SCAN+rVV10", "program": "dft", "energy_above_hull_meV_per_atom": 61, "band_gap_eV": 1.08, "band_gap_with_spin_orbit_eV": 0.83, "magnetic_order": "none"}, "run_times": {"this_property": ["HSE06 single point with band energies (12 atoms, 81 k-points, bands at 5 k-points): 55 s on 16 vCPUs (Intel Xeon).", "HSE06 single point (12 atoms, 12 k-points): 7 s on 16 vCPUs (Intel Xeon).", "HSE06+SOC single point (12 atoms, 12 k-points): 1.7 min on 16 vCPUs (Intel Xeon).", "Together these used 44 vCPU-minutes."]}}